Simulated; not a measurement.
{"series": "on α-cristobalite SiO₂(101) with 4.9 single silanols per nm²: first Ru(EtCp)(dmpd) binds at O–H and loses dmpd as Hdmpd; and in this step H₂O replaces the grafted group's EtCp with OH, releasing EtCpH, with or without a helper, whose own adsorption counts in energies from the gas", "what_changes": "the helping molecule", "about": "These values are gathered from the members' own records, and the series may have further members that aren't given here. A pair of members is compared in the methods that have both. The methods disagree on it if two put it in opposite orders, each by more than any stated margin, and it's otherwise too close to tell if one is within that margin. Signs are counted likewise. A percentage is null where the mean size is within the margin. Agreement between methods doesn't show that they're right.", "quantities": [{"quantity": "the barrier from the lowest earlier minimum on the surface to the saddle, in eV", "methods_and_checks": [{"for": ["none"], "about": "Plane-wave PAW DFT on slabs in the DFT code, with no zero-point terms. A learned potential proposed the structures, r²SCAN+rVV10 converged them, and any other method is a single point on those. This sort of step missed our check against measurements. Against 4 measured apparent activation energies, of silanes with silica's OH and of water with Al–CH₃, with zero-point terms added, r²SCAN+rVV10 was off by 0.27 eV on average (31% of their mean size), and too low in 2. On the same structures the error was 0.26 eV (30%) in HSE06-D3(BJ), 0.28 eV (33%) in rev-vdW-DF2, 0.48 eV (56%) in RPBE. Of 5 differences over 0.3 eV between those cases, r²SCAN+rVV10 had the right sign in 3, and was off by 0.45 eV (55%) on average. One reference was measured in supercritical CO₂, and one is our slope through two measured rates. No barrier of a metal precursor, or on a nitride, was checked. As a rough test of energies, one molecule's ligand exchanges in r²SCAN+rVV10 released this share of a whole cycle's measured heat, which includes the film's condensation: 72% for Al₂O₃. RPBE has no dispersion term, so can put a state that dispersion binds, as it does a large adsorbed molecule, far too high. The methods' agreement is therefore also counted without it. A value “on a cluster” is a hybrid's on the slab, corrected to the named method on a cluster that is cut from it, and so isn't independent of that hybrid's."}, {"for": ["one H₂O from the gas, which passes the proton on"], "about": "Plane-wave PAW DFT on slabs in the DFT code, with no zero-point terms. A learned potential proposed the structures, r²SCAN+rVV10 converged them, and any other method is a single point on those. This sort of step missed our check against measurements. Against 4 measured apparent activation energies, of silanes with silica's OH and of water with Al–CH₃, with zero-point terms added, r²SCAN+rVV10 was off by 0.27 eV on average (31% of their mean size), and too low in 2. On the same structures the error was 0.26 eV (30%) in HSE06-D3(BJ), 0.28 eV (33%) in rev-vdW-DF2, 0.48 eV (56%) in RPBE. Of 5 differences over 0.3 eV between those cases, r²SCAN+rVV10 had the right sign in 3, and was off by 0.45 eV (55%) on average. One reference was measured in supercritical CO₂, and one is our slope through two measured rates. No barrier of a metal precursor, or on a nitride, was checked. As a rough test of energies, one molecule's ligand exchanges in r²SCAN+rVV10 released this share of a whole cycle's measured heat, which includes the film's condensation: 72% for Al₂O₃. RPBE has no dispersion term, so can put a state that dispersion binds, as it does a large adsorbed molecule, far too high. The methods' agreement is therefore also counted without it."}], "members": [{"member": "none", "note": "Its own record lists a doubt.", "r²SCAN+rVV10": 1.07, "CCSD(T) on a cluster": 1.48, "HSE06-D3(BJ)": 1.32, "rev-vdW-DF2": 0.94, "RPBE": 1.16, "ωB97M-V": 1.58}, {"member": "one H₂O from the gas, which passes the proton on", "note": "Its own record lists a doubt.", "r²SCAN+rVV10": 1.37, "HSE06-D3(BJ)": 1.59, "rev-vdW-DF2": 1.24, "RPBE": 1.26, "ωB97M-V": 1.82}], "agreement": {"margin": 0.03, "all methods but CCSD(T) on a cluster and RPBE": {"on_each_member's_sign": {"agree": 2, "disagree": 0}, "on_each_pair's_order": {"agree": 1, "disagree": 0}}, "all methods": {"on_each_member's_sign": {"agree": 2, "disagree": 0}, "on_each_pair's_order": {"agree": 1, "disagree": 0}}, "HSE06-D3(BJ) against r²SCAN+rVV10": {"on_each_member's_sign": {"agree": 2, "disagree": 0}, "on_each_pair's_order": {"agree": 1, "disagree": 0}, "mean_difference": 0.235, "mean_absolute_difference_as_percent_of_the_mean_size": 19.3, "mean_absolute_difference_in_changes_between_members_as_percent_of_their_mean_size": 10.0}, "rev-vdW-DF2 against r²SCAN+rVV10": {"on_each_member's_sign": {"agree": 2, "disagree": 0}, "on_each_pair's_order": {"agree": 1, "disagree": 0}, "mean_difference": -0.13, "mean_absolute_difference_as_percent_of_the_mean_size": 10.7, "mean_absolute_difference_in_changes_between_members_as_percent_of_their_mean_size": 0.0}, "ωB97M-V against r²SCAN+rVV10": {"on_each_member's_sign": {"agree": 2, "disagree": 0}, "on_each_pair's_order": {"agree": 1, "disagree": 0}, "mean_difference": 0.48, "mean_absolute_difference_as_percent_of_the_mean_size": 39.3, "mean_absolute_difference_in_changes_between_members_as_percent_of_their_mean_size": 20.0}, "RPBE against r²SCAN+rVV10": {"on_each_member's_sign": {"agree": 2, "disagree": 0}, "on_each_pair's_order": {"agree": 1, "disagree": 0}, "mean_difference": -0.01, "mean_absolute_difference_as_percent_of_the_mean_size": 8.2, "mean_absolute_difference_in_changes_between_members_as_percent_of_their_mean_size": 66.7}}}, {"quantity": "the saddle's energy from the gas, in eV", "methods_and_checks": [{"for": ["none"], "about": "Plane-wave PAW DFT on slabs in the DFT code, with no zero-point terms. A learned potential proposed the structures, r²SCAN+rVV10 converged them, and any other method is a single point on those. This sort of step missed our check against measurements. Against 4 measured apparent activation energies, of silanes with silica's OH and of water with Al–CH₃, with zero-point terms added, r²SCAN+rVV10 was off by 0.27 eV on average (31% of their mean size), and too low in 2. On the same structures the error was 0.26 eV (30%) in HSE06-D3(BJ), 0.28 eV (33%) in rev-vdW-DF2, 0.48 eV (56%) in RPBE. Of 5 differences over 0.3 eV between those cases, r²SCAN+rVV10 had the right sign in 3, and was off by 0.45 eV (55%) on average. One reference was measured in supercritical CO₂, and one is our slope through two measured rates. No barrier of a metal precursor, or on a nitride, was checked. As a rough test of energies, one molecule's ligand exchanges in r²SCAN+rVV10 released this share of a whole cycle's measured heat, which includes the film's condensation: 72% for Al₂O₃. RPBE has no dispersion term, so can put a state that dispersion binds, as it does a large adsorbed molecule, far too high. The methods' agreement is therefore also counted without it. A value “on a cluster” is a hybrid's on the slab, corrected to the named method on a cluster that is cut from it, and so isn't independent of that hybrid's."}, {"for": ["one H₂O from the gas, which passes the proton on"], "about": "Plane-wave PAW DFT on slabs in the DFT code, with no zero-point terms. A learned potential proposed the structures, r²SCAN+rVV10 converged them, and any other method is a single point on those. This sort of step missed our check against measurements. Against 4 measured apparent activation energies, of silanes with silica's OH and of water with Al–CH₃, with zero-point terms added, r²SCAN+rVV10 was off by 0.27 eV on average (31% of their mean size), and too low in 2. On the same structures the error was 0.26 eV (30%) in HSE06-D3(BJ), 0.28 eV (33%) in rev-vdW-DF2, 0.48 eV (56%) in RPBE. Of 5 differences over 0.3 eV between those cases, r²SCAN+rVV10 had the right sign in 3, and was off by 0.45 eV (55%) on average. One reference was measured in supercritical CO₂, and one is our slope through two measured rates. No barrier of a metal precursor, or on a nitride, was checked. As a rough test of energies, one molecule's ligand exchanges in r²SCAN+rVV10 released this share of a whole cycle's measured heat, which includes the film's condensation: 72% for Al₂O₃. RPBE has no dispersion term, so can put a state that dispersion binds, as it does a large adsorbed molecule, far too high. The methods' agreement is therefore also counted without it."}], "members": [{"member": "none", "note": "Its own record lists a doubt.", "r²SCAN+rVV10": 0.12, "CCSD(T) on a cluster": 0.64, "HSE06-D3(BJ)": 0.44, "rev-vdW-DF2": 0.07, "RPBE": 0.7, "ωB97M-V": 0.71}, {"member": "one H₂O from the gas, which passes the proton on", "note": "Its own record lists a doubt.", "r²SCAN+rVV10": -0.33, "HSE06-D3(BJ)": 0.01, "rev-vdW-DF2": -0.31, "RPBE": 0.43, "ωB97M-V": 0.29}], "agreement": {"margin": 0.03, "all methods but CCSD(T) on a cluster and RPBE": {"on_each_member's_sign": {"agree": 1, "disagree": 1}, "on_each_pair's_order": {"agree": 1, "disagree": 0}}, "all methods": {"on_each_member's_sign": {"agree": 1, "disagree": 1}, "on_each_pair's_order": {"agree": 1, "disagree": 0}}, "HSE06-D3(BJ) against r²SCAN+rVV10": {"on_each_member's_sign": {"agree": 1, "disagree": 0, "too_close_to_tell": 1}, "on_each_pair's_order": {"agree": 1, "disagree": 0}, "mean_difference": 0.33, "mean_absolute_difference_as_percent_of_the_mean_size": 146.7, "mean_absolute_difference_in_changes_between_members_as_percent_of_their_mean_size": 4.4}, "rev-vdW-DF2 against r²SCAN+rVV10": {"on_each_member's_sign": {"agree": 2, "disagree": 0}, "on_each_pair's_order": {"agree": 1, "disagree": 0}, "mean_difference": -0.015, "mean_absolute_difference_as_percent_of_the_mean_size": 15.6, "mean_absolute_difference_in_changes_between_members_as_percent_of_their_mean_size": 15.6}, "ωB97M-V against r²SCAN+rVV10": {"on_each_member's_sign": {"agree": 1, "disagree": 1}, "on_each_pair's_order": {"agree": 1, "disagree": 0}, "mean_difference": 0.605, "mean_absolute_difference_as_percent_of_the_mean_size": 268.9, "mean_absolute_difference_in_changes_between_members_as_percent_of_their_mean_size": 6.7}, "RPBE against r²SCAN+rVV10": {"on_each_member's_sign": {"agree": 1, "disagree": 1}, "on_each_pair's_order": {"agree": 1, "disagree": 0}, "mean_difference": 0.67, "mean_absolute_difference_as_percent_of_the_mean_size": 297.8, "mean_absolute_difference_in_changes_between_members_as_percent_of_their_mean_size": 40.0}}}, {"quantity": "the adsorption energy, in eV", "methods_and_checks": [{"for": ["none"], "about": "Plane-wave PAW DFT on slabs in the DFT code, with no zero-point terms. A learned potential proposed the structures, r²SCAN+rVV10 converged them, and any other method is a single point on those. This sort of step missed our check against measurements. Against 4 measured apparent activation energies, of silanes with silica's OH and of water with Al–CH₃, with zero-point terms added, r²SCAN+rVV10 was off by 0.27 eV on average (31% of their mean size), and too low in 2. On the same structures the error was 0.26 eV (30%) in HSE06-D3(BJ), 0.28 eV (33%) in rev-vdW-DF2, 0.48 eV (56%) in RPBE. Of 5 differences over 0.3 eV between those cases, r²SCAN+rVV10 had the right sign in 3, and was off by 0.45 eV (55%) on average. One reference was measured in supercritical CO₂, and one is our slope through two measured rates. No barrier of a metal precursor, or on a nitride, was checked. As a rough test of energies, one molecule's ligand exchanges in r²SCAN+rVV10 released this share of a whole cycle's measured heat, which includes the film's condensation: 72% for Al₂O₃. RPBE has no dispersion term, so can put a state that dispersion binds, as it does a large adsorbed molecule, far too high. The methods' agreement is therefore also counted without it. A value “on a cluster” is a hybrid's on the slab, corrected to the named method on a cluster that is cut from it, and so isn't independent of that hybrid's."}, {"for": ["one H₂O from the gas, which passes the proton on"], "about": "Plane-wave PAW DFT on slabs in the DFT code, with no zero-point terms. A learned potential proposed the structures, r²SCAN+rVV10 converged them, and any other method is a single point on those. This sort of step missed our check against measurements. Against 4 measured apparent activation energies, of silanes with silica's OH and of water with Al–CH₃, with zero-point terms added, r²SCAN+rVV10 was off by 0.27 eV on average (31% of their mean size), and too low in 2. On the same structures the error was 0.26 eV (30%) in HSE06-D3(BJ), 0.28 eV (33%) in rev-vdW-DF2, 0.48 eV (56%) in RPBE. Of 5 differences over 0.3 eV between those cases, r²SCAN+rVV10 had the right sign in 3, and was off by 0.45 eV (55%) on average. One reference was measured in supercritical CO₂, and one is our slope through two measured rates. No barrier of a metal precursor, or on a nitride, was checked. As a rough test of energies, one molecule's ligand exchanges in r²SCAN+rVV10 released this share of a whole cycle's measured heat, which includes the film's condensation: 72% for Al₂O₃. RPBE has no dispersion term, so can put a state that dispersion binds, as it does a large adsorbed molecule, far too high. The methods' agreement is therefore also counted without it."}], "members": [{"member": "none", "note": "Its own record lists a doubt.", "r²SCAN+rVV10": -0.95, "CCSD(T) on a cluster": -0.84, "HSE06-D3(BJ)": -0.87, "rev-vdW-DF2": -0.87, "RPBE": -0.46, "ωB97M-V": -0.87}, {"member": "one H₂O from the gas, which passes the proton on", "note": "Its own record lists a doubt.", "r²SCAN+rVV10": -1.7, "HSE06-D3(BJ)": -1.58, "rev-vdW-DF2": -1.55, "RPBE": -0.83, "ωB97M-V": -1.54}], "agreement": {"margin": 0.03, "all methods but CCSD(T) on a cluster and RPBE": {"on_each_member's_sign": {"agree": 2, "disagree": 0}, "on_each_pair's_order": {"agree": 1, "disagree": 0}}, "all methods": {"on_each_member's_sign": {"agree": 2, "disagree": 0}, "on_each_pair's_order": {"agree": 1, "disagree": 0}}, "HSE06-D3(BJ) against r²SCAN+rVV10": {"on_each_member's_sign": {"agree": 2, "disagree": 0}, "on_each_pair's_order": {"agree": 1, "disagree": 0}, "mean_difference": 0.1, "mean_absolute_difference_as_percent_of_the_mean_size": 7.5, "mean_absolute_difference_in_changes_between_members_as_percent_of_their_mean_size": 5.3}, "rev-vdW-DF2 against r²SCAN+rVV10": {"on_each_member's_sign": {"agree": 2, "disagree": 0}, "on_each_pair's_order": {"agree": 1, "disagree": 0}, "mean_difference": 0.115, "mean_absolute_difference_as_percent_of_the_mean_size": 8.7, "mean_absolute_difference_in_changes_between_members_as_percent_of_their_mean_size": 9.3}, "ωB97M-V against r²SCAN+rVV10": {"on_each_member's_sign": {"agree": 2, "disagree": 0}, "on_each_pair's_order": {"agree": 1, "disagree": 0}, "mean_difference": 0.12, "mean_absolute_difference_as_percent_of_the_mean_size": 9.1, "mean_absolute_difference_in_changes_between_members_as_percent_of_their_mean_size": 10.7}, "RPBE against r²SCAN+rVV10": {"on_each_member's_sign": {"agree": 2, "disagree": 0}, "on_each_pair's_order": {"agree": 1, "disagree": 0}, "mean_difference": 0.68, "mean_absolute_difference_as_percent_of_the_mean_size": 51.3, "mean_absolute_difference_in_changes_between_members_as_percent_of_their_mean_size": 50.7}}}]}